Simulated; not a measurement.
{"formula": "Sr2NiB10", "space_group": "Pbam", "property": "electric field gradients and quadrupole couplings", "method": {"name": "r²SCAN", "program": "our DFT code", "known_error": "In our tests on 74 crystals, 83 quadrupole couplings of various elements lay typically 10% from the measured ones, and within 25% four times in five, though small ones can be far off."}, "notes": ["The gradients are for atoms at rest. Vzz is the tensor's principal value of largest size. A coupling is the size of eQVzz/h, for the isotope's tabulated quadrupole moment Q (Stone, IAEA, INDC(NDS)-0833, 2021). A site's number counts its element's sites in the structure's order.", "The gradient at Ni is less sure than the known error says. In our repeats of gradients over 0.3 × 10²¹ V/m² that passed our other checks, our DFT code's and VASP's sizes differed by over a quarter at 17 of 48 sites of Ni and 12 of 44 of Ir, against 4% of all others."], "caution": "Some of these results are doubtful; see the notes after them.", "structure": {"cell": {"a": 5.687, "b": 11.289, "c": 4.249}, "sites": [["Sr", "4g", 0.1908, 0.3636, 0], ["Ni", "2b", 0, 0, 0.5], ["B", "4h", 0.0295, 0.1866, 0.5], ["B", "4h", 0.1287, 0.5424, 0.5], ["B", "4h", 0.1656, 0.6972, 0.5], ["B", "8i", 0.1956, 0.1119, 0.2045]], "relaxed_in": "r²SCAN", "starting_structure": "a calculated one from the Alexandria database"}, "values": {"sites": {"Sr": {"Vzz_1e21_V_per_m2": 3.21, "asymmetry": 0.5, "isotope": "87Sr", "quadrupole_coupling_size_MHz": 23.7, "highest_NQR_line_MHz": 3.86}, "Ni": {"Vzz_1e21_V_per_m2": 7.93, "asymmetry": 0.33, "isotope": "61Ni", "quadrupole_coupling_size_MHz": 31.1, "highest_NQR_line_MHz": 15.8}, "B1": {"Vzz_1e21_V_per_m2": -1.11, "asymmetry": 0.03, "Vzz_axis": "towards a neighbouring B", "isotope": "11B", "quadrupole_coupling_size_MHz": 1.09, "highest_NQR_line_MHz": 0.546}, "B2": {"Vzz_1e21_V_per_m2": -1.06, "asymmetry": 0.43, "Vzz_axis": "towards a neighbouring B", "isotope": "11B", "quadrupole_coupling_size_MHz": 1.04, "highest_NQR_line_MHz": 0.535}, "B3": {"Vzz_1e21_V_per_m2": -1.09, "asymmetry": 0.16, "Vzz_axis": "towards a neighbouring B", "isotope": "11B", "quadrupole_coupling_size_MHz": 1.07, "highest_NQR_line_MHz": 0.537}, "B4": {"Vzz_1e21_V_per_m2": -0.93, "asymmetry": 0.28, "Vzz_axis": "along c (towards a neighbouring B)", "isotope": "11B", "quadrupole_coupling_size_MHz": 0.908, "highest_NQR_line_MHz": 0.46}}}, "ground_state": {"method": "r²SCAN", "program": "our DFT code", "energy_above_hull_meV_per_atom": 60, "magnetic_order": "none"}, "notes_on_the_results": {"notes": ["By Löwdin's projections, B1's p orbital along the axis of Vzz holds 0.91 electrons, and the two across it 0.81 each on average; B2's p orbital along the axis of Vzz holds 0.89 electrons, and the two across it 0.80 each on average; B3's p orbital along the axis of Vzz holds 0.91 electrons, and the two across it 0.76 each on average. These counts move charge from anions to cations, so they compare only between sites with like neighbours, and to about 0.03 electron. In our tests an imbalance of under 0.2 electron followed the gradient poorly.", "At Sr and Ni, a coarser mesh of k-points may change the gradient by up to a quarter, or by 0.04 × 10²¹ V/m² where it is small."]}, "run_times": {"this_property": ["Our DFT code, r²SCAN single point with electric field gradients, 2 runs (26 atoms): 6 s (192 k-points) and 8 s (378 k-points) on 16 vCPUs (AMD EPYC).", "Our DFT code, r²SCAN single point (26 atoms, 324 k-points): 21 s on 16 vCPUs (AMD EPYC).", "Together these used 9.3 vCPU-minutes."]}}